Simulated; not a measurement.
{"formula": "BaSrAgGe3", "space_group": "Fmmm", "property": "optical response and colour of a metal", "method": {"name": "r²SCAN", "program": "dft", "known_error": "In our tests on 21 metals, its reflectance near 633 nm missed the measured one by 4 percentage points in the median, but by 19 to 28 in copper, TiN and AuAl₂, and in an earlier test by 38 in VN."}, "notes": ["The spectrum is that of independent particles, without local fields or spin–orbit coupling. The free electrons' damping isn't calculated, but taken as 0.1 eV. The transitions between bands are smeared by 0.1 eV, and their lifetimes, which would smooth peaks and dips, are left out.", "A reflectance is a flat surface's at normal incidence, and the colour is that of its mirror reflection in daylight. They and ε are means over polarisations. The film is free-standing and has that mean ε, and the sunlight is AM1.5G. The sphere is far smaller than the wavelength, and a value for a range is a mean over photon energy. The dip is the lowest clear local minimum from 390 to 750 nm, and its place is only rough."], "caution": "Some of these results are doubtful; see the notes after them.", "structure": {"cell": {"a": 8.779, "b": 9.56, "c": 15.27}, "sites": [["Ba", "8f", 0.25, 0.25, 0.25], ["Sr", "8h", 0, 0.2439, 0], ["Ag", "8i", 0, 0, 0.3358], ["Ge", "8i", 0, 0, 0.162], ["Ge", "16n", 0.2468, 0, 0.0804]], "relaxed_in": "r²SCAN", "starting_structure": "a calculated one from the Open Quantum Materials Database"}, "values": {"unscreened_plasma_energy_of_free_electrons_eV": null, "polarisation_of_plasmon_and_onset": "none, as they are those of the mean ε", "lowest_plasmon_eV": null, "interband_onset_eV": null, "reflectance_percent": {"450 nm": 40, "550 nm": 44, "633 nm": 45, "650 nm": 44}, "permittivity_at_633_nm": {"ε1": 8.9, "ε2": 19}, "dip_in_reflectance": {"wavelength_nm": 410, "reflectance_percent": 38}, "interband_ε2": {"0.5 eV": 10, "0.75 eV": 16, "1 eV": 23, "1.25 eV": 16, "1.5 eV": 12, "2 eV": 19, "3 eV": 11, "5 eV": 7.0}, "colour_CIELAB": {"L*": 72, "a*": -2, "b*": 4, "C*": 4}, "sunlight_absorbed_by_an_opaque_piece_percent": 56, "daylight_through_a_10_nm_film_percent": 28, "width_of_hyperbolic_range_eV": 0.0, "absorption_of_a_small_sphere_in_water_um2_per_um3": {"400 to 700 nm": 13, "700 to 1350 nm": 5.4}, "mean_interband_ε2_from_800_to_2500_nm": 16}, "ground_state": {"method": "r²SCAN", "program": "dft", "energy_above_hull_meV_per_atom": 12, "magnetic_order": "none"}, "notes_on_the_results": {"notes": ["In this method it is a semimetal, whose few free carriers depend on how the Fermi level is smeared. Their plasma energy comes out about 1.3 eV (1.7 along a, 1.0 along b and 0.9 along c), which is too rough to count as a value, and the plasmon gets none either.", "Up to 8 eV, the mean ε₂ of the transitions between bands has local peaks of 24 at 1.0 eV, 19 at 2.0 eV and 14 at 3.3 eV. It is already over 1 at 0.3 eV, the lowest energy that is looked at, so no onset is given.", "At 633 nm, by axis, ε is 9.2 + 25i along a, 6.3 + 5.8i along b and 11 + 26i along c. Depending on the polarisation, it reflects 53% along a, 27% along b and 53% along c, a contrast of 26 points.", "The absorption of a small sphere of it in water has no strong, clear peak between 0.5 and 5 eV, but rises to 69 μm² per μm³ by 5 eV. The sphere's plasmon needs ε₁ near −3.5 and a small ε₂.", "From 3.25 eV to 6.00 eV, ε₁ is negative for one polarisation and positive for another, and that is the widest of several such stretches. But to count as hyperbolic it has to be larger in size than ε₂ in both, and no such range is 0.05 eV wide. Within that stretch it comes nearest at 3.88 eV, where ε is −3.2 + 8.9i along a, 4.3 + 8.4i along b and −4.3 + 10i along c."]}, "run_times": {"this_property": ["r²SCAN single point with independent-particle optics (12 atoms, 180 k-points, 190 bands, k·p interpolation between the k-points): 3.7 min on 4 vCPUs (Intel Xeon)."]}}